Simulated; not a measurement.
{"formula": "H2ICl2", "space_group": "C2/c", "property": "Bader charges", "method": {"name": "r²SCAN+rVV10, with Bader's analysis of the density", "program": "our DFT code", "known_error": "In our tests on over 100 crystals, our DFT code's and VASP's mean charges of an element differed by 0.01 e in the median, and by about 0.3 e at most, in perchlorates, where our DFT code's match a calculation with all the electrons."}, "notes": ["A Bader charge is not an oxidation state: in a salt it's usually smaller, and in an alloy it also counts how the atoms share the space.", "Our own script averages the atoms' charges, and gives any maximum of the density on a bond between two like atoms of a non-metal or metalloid to those atoms.", "Electrons between the atoms, as in an electride, count as an atom's unless the density has a maximum there.", "The values leave out spin–orbit coupling."], "caution": "The crystal's structure or ground state is in some doubt; see the notes after the results.", "structure": {"cell": {"a": 11.764, "b": 8.848, "c": 5.566, "beta": 116}, "sites": [["H", "8f", 0.1574, 0.0342, 0.3873], ["I", "4e", 0, 0.5454, 0.25], ["Cl", "8f", 0.1505, 0.1261, 0.1985]], "relaxed_in": "r²SCAN+rVV10", "starting_structure": "a calculated one from the Alexandria database"}, "values": {"mean_charges_e": {"H": 0.36, "I": 0.02, "Cl": -0.37}, "mean_basin_volumes_Å3": {"H": 4.2, "I": 45.3, "Cl": 35.1}}, "ground_state": {"method": "r²SCAN+rVV10", "program": "our DFT code", "energy_above_hull_meV_per_atom": 43, "magnetic_order": "none"}, "notes_on_the_results": {"notes": ["The basins leave out 5% of the cell, where the density is under 0.001 electrons per bohr³.", "The remaining notes are on the crystal's structure and ground state.", "The ground state's bands, in r²SCAN+rVV10, touch or overlap only slightly, and that functional can close a real gap."]}, "run_times": {"this_property": ["Our DFT code, r²SCAN+rVV10 single point with Bader charges (10 atoms, 320 k-points): 10 s on 16 vCPUs (Intel Xeon)."]}}